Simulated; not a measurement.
{"material": "amorphous Al₅₄Hf₄₆ oxynitride with 44% N", "nominal_atomic_percent": {"Al": 22.33, "Hf": 19.02, "N": 25.8, "O": 32.84}, "how_its_cells_were_made": "The learned potential PET-MAD-S 1.6 cooled 6 melts of about 100 atoms (starting temperature 4100 to 4500 K) at 91 to 99 K/ps, with its pressure corrected to DFT's, to 45% of their starting temperature, and then to 300 K in a few ps. VASP, in r²SCAN+rVV10 without spin, then relaxed each glass's atoms and volume at 0 K. Springs kept the hot anions from pairing. So fast a quench leaves more disorder than a real glass has, and the composition may really crystallise or unmix.", "cell": "Number 6 of 6. One cell's values scatter about the glass's.", "atoms_in_the_cell": {"Al": 23, "Hf": 18, "N": 25, "O": 33}, "structure": {"method": "A learned potential's quench, last relaxed in r²SCAN+rVV10 by our DFT code.", "cubic_cell_side_angstrom": 10.494, "positions_angstrom": {"Al": [[6.24, 6.6, 3.94], [4.57, 3.03, 10.42], [9.34, 5.01, 4.11], [2.34, 7.99, 6.91], [0.4, 6.72, 9.27], [2.42, 7.7, 0.23], [7.11, 4.68, 6.69], [0.93, 1.68, 7.24], [2.37, 2.21, 1.05], [7.23, 2.17, 2.02], [7.13, 9.31, 10.35], [9.99, 9.02, 0.29], [3.63, 0.14, 6.79], [8.97, 2.81, 7.04], [1.97, 9.92, 9.32], [5.64, 6.2, 0.52], [7.95, 6.77, 8.96], [3.57, 5.53, 9.09], [9.57, 6.08, 6.67], [4.92, 6.46, 6.52], [1.32, 4.46, 8.4], [4.86, 9.59, 4.02], [9.8, 3.43, 1.89]], "Hf": [[10.07, 1.31, 4.3], [9.63, 9.84, 7.75], [4.46, 4.28, 3.03], [7.81, 9.51, 3.09], [4.74, 8.61, 9.04], [6.35, 2.03, 4.64], [7.34, 8.33, 6.15], [2.97, 1.47, 4.26], [6.73, 1.03, 8.15], [8.64, 6.33, 1.55], [1.64, 5.02, 1.5], [9.93, 1.46, 10.25], [3.28, 7.08, 3.37], [1.78, 9.76, 2.11], [4.45, 3.04, 6.96], [0.36, 8.35, 4.79], [7.33, 3.68, 9.73], [4.64, 0.23, 1.08]], "N": [[10.14, 5.22, 2.2], [6.34, 8.52, 4.21], [7.89, 5.04, 8.35], [3.45, 3.73, 1.36], [0.69, 0.58, 8.67], [8.76, 9.86, 9.69], [1.77, 5.58, 9.91], [8.49, 2.7, 0.85], [0.81, 10.11, 3.88], [8.79, 7.62, 7.47], [2.94, 0.97, 2.26], [5.16, 6.18, 2.37], [0.75, 2.98, 0.83], [9.87, 1.24, 6.3], [8.41, 2.11, 8.73], [3.22, 9.43, 0.16], [6.59, 7.56, 9.98], [0.32, 0.02, 0.98], [1.81, 7.34, 1.92], [7.98, 1.02, 3.44], [0.94, 8.36, 9.68], [5.76, 10.28, 9.52], [3.1, 9.36, 7.89], [4.35, 2.97, 4.84], [7.02, 2.81, 6.41]], "O": [[3.4, 6.64, 7.57], [4.63, 6.25, 4.8], [7.23, 5.2, 0.71], [5.54, 8.05, 7.15], [10.16, 6.4, 4.97], [0.53, 5.92, 7.68], [8.95, 4.51, 5.98], [7.66, 10.13, 7.0], [2.64, 1.63, 6.68], [2.33, 7.66, 5.13], [1.27, 2.38, 4.3], [5.78, 2.08, 0.93], [8.9, 8.94, 4.81], [9.36, 6.7, 10.12], [5.28, 0.68, 3.46], [2.61, 5.16, 3.33], [8.99, 8.38, 1.75], [3.02, 4.01, 8.16], [3.6, 10.14, 5.14], [6.43, 3.36, 3.16], [6.56, 9.79, 1.48], [0.29, 3.25, 7.76], [5.31, 4.85, 7.11], [0.67, 8.74, 6.71], [3.9, 8.94, 2.73], [3.99, 6.97, 10.17], [5.6, 2.68, 8.86], [7.89, 6.0, 3.43], [5.03, 4.77, 9.97], [3.45, 1.64, 10.23], [6.88, 6.27, 5.77], [9.42, 3.25, 3.64], [5.15, 1.01, 6.78]]}}, "density": {"method": "The volume that VASP's r²SCAN+rVV10 gave after the learned potential's quench.", "known_error": "It was 4% from the measured density (root mean square) in 45 oxide glasses and dense films.", "g_per_cm3": 6.77}, "thermal_conductivity": {"method": "Calculated by the harmonic theory of Allen and Feldman, in r²SCAN+rVV10 without spin, by our plane-wave PAW DFT code. That relaxed the cell's atoms again at its volume, to 0.003 eV/Å, and found its force constants by perturbation theory, at 500 eV and Γ. They were interpolated to 4×4×4 wavevectors, with the long-ranged forces of the Born charges. A mode's diffusivity sums its couplings to the others by the heat flux, and we gave that sum's delta function a Gaussian's standard deviation of 1.4 meV, which is four spacings of the lower half of the modes. The modes have Bose–Einstein statistics, and the structure is frozen at every temperature. Anharmonicity, the long free paths of sound waves, any electrons' heat and a film's interfaces are left out.", "known_error": "It usually reads low, and it failed its check on films. For about 55 bulk oxide glasses at room temperature, it gave a median 0.8 of the measured value, and 0.65 to 1.1 for eight in ten. About a quarter of those were measured as diffusivities, which we multiplied by our own heat capacities. For 19 oxide and nitride films the median was 0.8 too, but that range was 0.5 to 1.6, and it predicted the changes between one laboratory's films no better than assuming none. In–Zn and In–Ga–Zn oxides read 0.45 to 0.75, and no oxide of Hf or Zr could be checked. Other temperatures are nearly unchecked, and the cold values can be much lower still, as Si₃N₄'s was at 100 K.", "at_300_k_w_per_m_k": 0.878, "along_x_y_and_z_at_300_k_w_per_m_k": [0.943, 0.863, 0.828], "by_temperature_w_per_m_k": {"100 K": 0.363, "150 K": 0.538, "200 K": 0.682, "250 K": 0.794, "300 K": 0.878, "400 K": 0.987, "500 K": 1.05, "600 K": 1.09}}, "dielectric_response": {"method": "Perturbation theory in r²SCAN+rVV10 by our DFT code, on a shifted 2×2×2 mesh, with the ions' part from the harmonic modes at Γ. One soft mode can dominate that part in a cell.", "known_error": "These weren't themselves checked against measurements. In 356 oxide cells both constants were a median 2% above those of a method in VASP, whose static constant erred by about 25% against measured oxides. That one was 1.6 to 1.8 times too high for five of nine films with much La or Zr, and only 0.4 to 0.6 of the four highest measured constants, those of Nb₂O₅, SrTa₂O₆, LaLuO₃ and a bismuth borate.", "electronic_dielectric_constant": 4.63, "static_dielectric_constant": 18.1, "mean_born_charges_e": {"Al": 2.83, "Hf": 4.64, "N": -2.85, "O": -2.35}}, "run_times": ["r²SCAN+rVV10 relaxation, perturbation theory with a field and Allen–Feldman sums in our DFT code (99 atoms): 423 s on 16 vCPUs (AMD EPYC)."]}